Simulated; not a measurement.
{"formula": "TaS2", "space_group": "R-3m", "property": "electron–phonon coupling and superconductivity", "method": {"name": "An attempt at harmonic phonons and their coupling to the electrons by linear response in r²SCAN, without spin–orbit coupling", "program": "dft", "known_error": "In our tests, several metals that have been made had an imaginary phonon in PBEsol, and of the 48 that didn't, three had one in r²SCAN."}, "notes": ["The second relaxation and the linear response have no dispersion forces."], "structure": {"cell": {"a": 3.365, "c": 36.176}, "sites": [["Ta", "6c", 0, 0, 0.0824], ["S", "6c", 0, 0, 0.2089], ["S", "6c", 0, 0, 0.3738]], "relaxed_in": "r²SCAN+rVV10", "starting_structure": "a calculated one from the Materials Project"}, "values": {"electron_phonon_coupling_lambda": null, "superconducting_temperature_K": null}, "ground_state": {"method": "r²SCAN+rVV10", "program": "dft", "energy_above_hull_meV_per_atom": 26, "magnetic_order": "none"}, "notes_on_the_results": {"notes": ["No value is given. In r²SCAN it has an imaginary harmonic phonon, of 9.4i meV at q = (0.25, 0, 1) in the reciprocal axes of the cell that is given. The crystal may distort, or be held by its atoms' own motion, or the functional may be wrong. In that phonon, Ta has 69% of the atoms' mean square displacement and S 31%. That displacement is 72% in the plane of a and b and 28% along c. Of the mean square motion between Ta and its nearest neighbours (S), 12% is along the bonds and the rest across them. The run stops at the first phonon past about 2.5i meV, so any that it hadn't reached may be more strongly imaginary. For the linear response, the crystal was first relaxed again in r²SCAN, where its volume is 5.1% larger and its cell's proportions change by 4%. Spin–orbit coupling is left out, which may matter with Ta.", "The remaining notes are on the crystal's structure and ground state.", "The crystal lies 26 meV per atom above another structure of this formula, a measured one (COD 9007815) in space group P6_3/mmc."]}, "run_times": {"this_property": ["r²SCAN single point (6 atoms, 100 k-points): 5 s on 4 vCPUs (AMD EPYC).", "r²SCAN relaxation (6 atoms, 361 k-points, 6 steps): 12 s on 4 vCPUs (AMD EPYC).", "r²SCAN relaxation (6 atoms, 1,024 k-points, 5 steps): 9 s on 16 vCPUs (AMD EPYC).", "r²SCAN DFPT electron–phonon coupling with its ground state, Boltzmann resistivity and Eliashberg equations, stopped early after an imaginary phonon (6 atoms, 128 k-points, 16-point q-mesh): 3.7 min on 16 vCPUs (AMD EPYC).", "Together these used 63 vCPU-minutes."]}}